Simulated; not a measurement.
{"formula": "BiAtCl2", "space_group": "C2/m", "property": "spin–orbit splittings at the band edges", "method": {"name": "r²SCAN with spin–orbit coupling", "program": "dft", "known_error": "In our tests on 11 semiconductors with no atom heavier than tellurium, r²SCAN's split-off energies were typically 5% under the measured ones (in Carrier and Wei, arXiv:cond-mat/0403409), while its gaps are usually too narrow, and its spin splittings have had only one test against measurement (Sakano et al., arXiv:1205.3005)."}, "notes": ["The bands, and so the gap, were made self-consistent with spin–orbit coupling, with no atom moved.", "The crystal has an inversion, which with time reversal keeps every level twofold, so no band's spins are split.", "Coordinates of k are in the reciprocal axes of the conventional cell.", "The remaining notes are on the crystal's structure and ground state.", "Nearly all the compounds of At from which the hull is built are copies of like elements' compounds, so a missing competing phase is likelier than usual.", "Spin–orbit coupling, left out unless a result names it, is strong in At. In our r²SCAN tests it raised four astatides' formation energies by 0.2 eV per At atom, lowered KAtF₄'s by as much, and narrowed the astatides' gaps by up to 0.9 eV.", "Without spin–orbit coupling, the gap in r²SCAN+rVV10 of a compound of Pb, Bi or Po can be far wider than the real one, as it is in PbTe and Bi₂Te₃.", "With spin–orbit coupling a gap in r²SCAN+rVV10 is usually too narrow, so it needn't be nearer the real one than the gap without."], "values": {"r²SCAN_gap_without_the_coupling_eV": 2.58, "r²SCAN_gap_with_the_coupling_eV": 1.28, "valence_top_at": "zone-boundary point k = (0, 1, 0)", "conduction_bottom_at": "zone-boundary point k = (0, 0, 0.5)", "valence_spin_splitting_meV": 0, "valence_spin_splitting_coefficient_α_eV_Å": 0, "conduction_spin_splitting_meV": 0, "conduction_spin_splitting_coefficient_α_eV_Å": 0}, "structure": {"cell": {"a": 6.782, "b": 13.231, "c": 6.483, "beta": 99.52}, "sites": [["Bi", "4g", 0, 0.1639, 0], ["At", "4i", 0.2329, 0, 0.2932], ["Cl", "8j", 0.2097, 0.315, 0.2412]], "relaxed_in": "r²SCAN+rVV10", "starting_structure": "a guess, made by putting other elements into another crystal's structure, with its cell estimated from like compounds, by learned potentials and a fit to DFT's volumes"}, "ground_state": {"method": "r²SCAN+rVV10", "program": "dft", "energy_above_hull_meV_per_atom": 25, "magnetic_order": "none"}, "notes_on_the_results": {"notes": ["Without the coupling, the conduction edge at the zone-boundary point k = (0, 0, 0.5) has three levels within 966 meV. With it, the second pair of levels there lies 1.21 eV higher than the first, and the third 1.65 eV higher. The closest fit to one threefold level has a split-off energy of 1.24 eV. That doesn't count as a value, since levels so far apart may be unrelated, and fit by chance.", "Without the coupling, the valence edge isn't a threefold level that lies clear of the other bands, so it gets no split-off energy."]}, "run_times": {"this_property": ["r²SCAN single point, 2 runs (8 atoms): 15 s (36 k-points) and 23 s (135 k-points) on 4 vCPUs (Intel Xeon).", "r²SCAN single point with band energies, 2 runs (8 atoms, 36 k-points): 10 s (bands at 10 k-points) and 40 s (bands at 81 k-points) on 4 vCPUs (Intel Xeon).", "r²SCAN+SOC single point with band energies (8 atoms, 36 k-points, with a search for the band edges over many further k-points): 3.2 min on 16 vCPUs (Intel Xeon).", "Together these used 57 vCPU-minutes."]}}